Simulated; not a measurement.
{"formula": "PuPtIn", "space_group": "P-62m", "property": "plasma frequency and Fermi velocity", "method": {"name": "r²SCAN", "program": "The DFT code and BoltzTraP2 26.3.1", "known_error": "In our tests on 28 metals, its plasma frequencies missed the measured ones by 13% in the median and were mostly too high, most of all in the magnets Fe and FeSn, at 1.7 and 2.6 times the measured."}, "notes": ["BoltzTraP2 interpolated the bands from 1584 irreducible k-points. The sums over the Fermi surface are at 300 K, without spin–orbit coupling. The plasma frequency is Drude's, unscreened. All electrons are taken to have one mean free path λ, which isn't calculated. Correlations that make electrons heavier are left out.", "In reality an actinide's 5f bands are much changed by spin–orbit coupling and by correlation, which are left out, so these figures are only a rough guide wherever those bands reach the Fermi level.", "These are the figures of the magnetic order that is given, and can change much with that order.", "The remaining notes are on the crystal's structure and ground state.", "A partly filled 5f shell has several states in r²SCAN, and a calculation can end in one that is up to 0.1 eV per atom above the lowest, with another gap and another ranking of the magnetic orders. In our tests, r²SCAN's volumes for metals with moments on plutonium ran from 6% too small to 10% too large.", "The ground state's moments on plutonium are the spins alone, without the orbital moments that spin–orbit coupling brings. The real moments on plutonium, and their order, may be quite different, and in many such metals they vanish.", "DFT can miss strong correlation in the 5f bands of plutonium, so the real states at the Fermi level may be quite different.", "r²SCAN can give a metal moments that are too large, or that the real one lacks, and can choose the wrong order."], "caution": "The crystal's structure or ground state is in some doubt; see the notes after the results.", "values": {"plasma_frequency_eV": 1.73, "rms_fermi_velocity_1e5_m_per_s": 1.6, "resistivity_times_mean_free_path_1e-16_ohm_m2": 30.5, "lowest_plasma_frequency_eV": 1.42, "highest_plasma_frequency_eV": 2.21, "resistivity_times_mean_free_path_along_best_axis_1e-16_ohm_m2": 20.6, "resistivity_times_mean_free_path_along_worst_axis_1e-16_ohm_m2": 40.3}, "structure": {"cell": {"a": 7.629, "c": 4.008}, "sites": [["Pu", "3f", 0.4137, 0, 0], ["Pt", "1a", 0, 0, 0], ["Pt", "2d", "1/3", "2/3", 0.5], ["In", "3g", 0.7482, 0, 0.5]], "relaxed_in": "r²SCAN", "starting_structure": "a calculated one from the Open Quantum Materials Database"}, "ground_state": {"method": "r²SCAN", "program": "dft", "energy_above_hull_meV_per_atom": 0, "magnetic_order": "antiferromagnetic", "kind_of_order_is_decided_in_this_method": false}, "notes_on_the_results": {"notes": ["The plasma frequency is 1.42 eV in the ab plane and 2.21 along c, with a root mean square of 1.73. On their own k-mesh, these sums have 1.00 states per eV and atom at the Fermi level.", "The resistivity times λ is 40.3 × 10⁻¹⁶ Ω m² in the ab plane and 20.6 along c, with a harmonic mean of 30.5.", "The remaining notes are on the crystal's structure and ground state.", "The magnetic order is undecided, since the lowest states are too close to rank with confidence.", "In its magnetic order, a distortion shifts atoms by up to 0.01 Å, which is averaged out in the structure that is given."]}, "run_times": {"this_property": ["r²SCAN single point with band energies, 14 runs (18 atoms, 294 k-points, spin-polarised): from 17 min (bands at 39 k-points) to 50 min (bands at 319 k-points) on 16 vCPUs, summing to 7.8 h.", "BoltzTraP2, band interpolation and Boltzmann transport, 5 runs (18 atoms, 26 bands): from 5 s (39 irreducible k-points) to 19 s (1,584 irreducible k-points) on 4 vCPUs (AMD EPYC), summing to 44 s.", "Together these used 125 vCPU-hours."]}}